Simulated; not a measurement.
{"material": "amorphous Al₆₆Na₃₄ oxide", "family": "silicate glasses and oxynitrides", "design": {"base": "Al", "second": "Na", "second_percent": 34, "third": null, "third_percent": 0, "fourth": null, "fourth_percent": 0, "nitrogen": 0}, "nominal_atomic_percent": {"Al": 30.56, "Na": 15.74, "O": 53.7}, "method": "One cell of this glass, which learned potentials quenched from the melt and DFT then relaxed. One cell's values scatter about the glass's. Springs kept the hot anions from pairing. So fast a quench leaves more disorder than a real glass has, and the composition may really crystallise or unmix. VASP then calculated the cells in r²SCAN+rVV10 at one k-point, without spin. A cell counts as relaxed if no force is over 0.15 eV/Å. A learned potential proposes how the ions follow a strain or a field, and directions in which it slides are pinned. That can leave one cell's modulus a fifth too high. The moduli are Voigt's averages, an upper bound. Neighbours are counted within 1.32 times the cation's usual distance to its three nearest anions, and their means are over the cations. The mean bond length averages each kind of bond's median. The formation energy is from the elements' crystals and molecules, whose runs had their own cutoff and k-meshes, with no correction. The electrons' responses are plain r²SCAN's. The spectrum is of independent electrons on a finer mesh, with the empty bands raised by HSE06's shift. Tauc's line is fitted where α is 30,000 to 200,000 per cm, and no gap is given where it ends well below the cells' lowest transitions. The index is at 633 nm, from ε∞ in a finite field, with that spectrum's dispersion.", "check_against_measurements": {"summary": "Against measurements on dense films and bulk glasses of oxides and oxynitrides, this method's mean error, and its root-mean-square error in a change, were: density 1% low and 5% (45 cases); Young's modulus 18% low and 21% (29 cases); index 1% high and 3% (34 cases); dielectric constant κ 3% low and 37% (76 cases); Tauc gap 13% low and 23% (31 cases, and 1 with no value). Over amorphous materials of all sorts, they were 1% high and 2% for 50 bond lengths, and 1% high and 13% for 53 coordination numbers. No formation energy or thermal conductivity was compared.", "properties": {"density": {"bar": "met", "least_change_taken_as_resolved": "12%"}, "Young's modulus": {"bar": "missed, with an error in a change of 21% (23% among films), against a bar of 11% and 64% for predicting no change", "least_change_taken_as_resolved": "26%"}, "refractive index": {"bar": "missed, with an error in a change of 4.1% among films, against a bar of 3.5% and 19% for predicting no change", "least_change_taken_as_resolved": "7%"}, "dielectric constant κ": {"bar": "missed, with an error in a change of 37% (45% among films), against a bar of 15% and 90% for predicting no change", "least_change_taken_as_resolved": "45%"}, "Tauc gap": {"bar": "missed, with an error in a change of 23%, against a bar of 9% and 39% for predicting no change", "least_change_taken_as_resolved": "26%"}, "mean bond length": {"bar": "missed, with an error in a change of 2.7% among films, against a bar of 2% and 22% for predicting no change", "least_change_taken_as_resolved": "4%"}, "mean coordination number": {"bar": "missed, with an error in a change of 13% (15% among films), against a bar of 10% and 69% for predicting no change", "least_change_taken_as_resolved": "17%"}}}, "atoms_in_the_cell": {"Al": 30, "Na": 16, "O": 53}, "density_g_per_cm3": 2.667, "youngs_modulus_gpa": 74.789, "mean_coordination": 4.435, "mean_bond_length_angstrom": 2.017, "formation_energy_ev_per_atom": -2.915, "static_dielectric_constant": 7.947, "refractive_index": 1.579, "tauc_gap_ev": 5.021, "bulk_modulus_gpa": 49.729, "shear_modulus_gpa": 29.931, "electronic_dielectric_constant": 2.452, "hse06_gap_between_levels_at_gamma_ev": 5.035, "failures": [], "structure_from_the_learned_potential": {"cubic_cell_side_angstrom": 10.81, "positions_angstrom": {"Al": [[10.751, 9.769, 6.484], [8.777, 5.004, 8.389], [8.875, 10.522, 8.258], [4.861, 9.773, 0.95], [10.138, 5.141, 0.668], [10.754, 0.586, 3.477], [0.731, 3.304, 4.552], [6.514, 2.732, 4.785], [5.31, 7.582, 6.767], [2.074, 5.089, 3.38], [5.951, 0.73, 3.031], [0.943, 0.004, 9.366], [1.63, 2.817, 10.669], [6.345, 9.334, 8.913], [5.418, 10.506, 5.829], [1.558, 7.182, 1.002], [1.146, 10.102, 1.471], [5.799, 3.857, 9.343], [7.555, 5.086, 0.589], [6.382, 7.323, 2.01], [2.862, 1.891, 2.512], [2.868, 9.243, 10.197], [8.261, 7.735, 6.966], [3.308, 4.528, 8.405], [6.07, 4.434, 6.625], [6.98, 8.697, 4.355], [4.937, 5.521, 4.442], [2.899, 9.369, 7.203], [0.954, 3.82, 7.654], [6.539, 1.355, 7.714]], "Na": [[1.653, 6.556, 5.89], [9.979, 8.345, 3.084], [8.824, 7.55, 10.159], [9.566, 2.523, 9.761], [0.916, 7.01, 8.868], [5.258, 1.932, 0.438], [4.817, 6.999, 10.064], [8.881, 2.806, 2.403], [3.635, 1.461, 8.256], [9.359, 2.433, 6.287], [3.552, 2.519, 5.493], [8.298, 5.546, 4.116], [3.386, 7.669, 3.045], [2.487, 10.196, 4.293], [4.192, 4.717, 1.119], [8.174, 10.065, 1.173]], "O": [[5.924, 1.535, 6.027], [3.653, 10.579, 6.153], [8.026, 7.609, 5.262], [10.061, 3.887, 7.974], [6.515, 10.448, 4.316], [7.014, 4.587, 8.206], [0.022, 10.39, 4.893], [3.152, 10.241, 0.83], [6.987, 2.107, 3.264], [5.474, 8.654, 5.399], [4.568, 3.823, 7.397], [8.259, 1.295, 7.947], [7.6, 8.352, 2.745], [0.706, 1.396, 10.286], [0.93, 9.551, 10.558], [10.207, 10.489, 2.07], [3.036, 2.582, 0.906], [3.252, 5.919, 4.394], [10.321, 2.201, 3.975], [2.635, 7.545, 10.441], [1.18, 2.903, 6.189], [6.07, 0.116, 1.405], [6.88, 6.691, 0.463], [6.043, 10.446, 7.582], [1.59, 0.653, 2.691], [2.149, 3.194, 8.951], [5.702, 2.097, 9.031], [5.178, 3.844, 4.783], [0.361, 3.801, 0.502], [8.8, 4.962, 1.852], [4.38, 4.888, 9.71], [10.771, 6.738, 0.424], [10.652, 10.791, 8.022], [5.903, 6.054, 3.116], [9.198, 6.612, 7.871], [5.593, 6.037, 6.047], [4.262, 1.167, 3.293], [0.537, 5.033, 4.252], [1.326, 8.741, 6.704], [8.87, 5.016, 10.156], [1.91, 5.323, 7.687], [2.258, 3.257, 3.536], [6.45, 3.828, 0.2], [3.874, 7.991, 7.605], [7.97, 9.725, 9.547], [9.076, 9.305, 6.976], [7.531, 3.775, 5.752], [6.677, 7.874, 7.899], [2.557, 10.279, 8.731], [4.983, 8.322, 1.835], [4.976, 9.31, 10.021], [2.306, 5.836, 1.852], [1.432, 8.501, 2.231]]}}, "structure_relaxed_by_dft": {"cubic_cell_side_angstrom": 10.803, "positions_angstrom": {"Al": [[10.745, 9.768, 6.481], [8.758, 4.989, 8.384], [8.872, 10.513, 8.264], [4.853, 9.776, 0.949], [10.126, 5.141, 0.668], [10.748, 0.587, 3.468], [0.731, 3.306, 4.553], [6.527, 2.736, 4.784], [5.307, 7.577, 6.756], [2.072, 5.086, 3.377], [5.963, 0.738, 3.021], [0.953, 0.007, 9.363], [1.629, 2.813, 10.674], [6.333, 9.323, 8.905], [5.419, 10.506, 5.816], [1.559, 7.182, 0.999], [1.161, 10.102, 1.461], [5.789, 3.853, 9.351], [7.543, 5.078, 0.594], [6.374, 7.319, 2.002], [2.867, 1.887, 2.519], [2.878, 9.237, 10.182], [8.256, 7.725, 6.962], [3.294, 4.526, 8.405], [6.052, 4.427, 6.624], [6.981, 8.697, 4.349], [4.934, 5.519, 4.441], [2.906, 9.375, 7.198], [0.945, 3.817, 7.656], [6.54, 1.353, 7.715]], "Na": [[1.644, 6.547, 5.891], [9.973, 8.344, 3.057], [8.815, 7.528, 10.143], [9.576, 2.518, 9.761], [0.909, 7.028, 8.864], [5.228, 1.923, 0.42], [4.8, 6.989, 10.058], [8.89, 2.816, 2.396], [3.635, 1.481, 8.197], [9.363, 2.413, 6.294], [3.555, 2.515, 5.475], [8.275, 5.55, 4.11], [3.39, 7.657, 3.039], [2.435, 10.135, 4.312], [4.204, 4.705, 1.133], [8.173, 10.06, 1.161]], "O": [[5.938, 1.536, 6.022], [3.654, 10.584, 6.14], [8.021, 7.606, 5.257], [10.043, 3.871, 7.976], [6.523, 10.446, 4.309], [6.994, 4.584, 8.211], [0.019, 10.381, 4.886], [3.147, 10.246, 0.825], [7.003, 2.109, 3.264], [5.469, 8.651, 5.388], [4.539, 3.822, 7.381], [8.258, 1.296, 7.962], [7.592, 8.344, 2.738], [0.715, 1.38, 10.315], [0.94, 9.536, 10.543], [10.211, 10.482, 2.06], [3.037, 2.587, 0.917], [3.249, 5.916, 4.394], [10.316, 2.203, 3.972], [2.638, 7.54, 10.434], [1.182, 2.902, 6.189], [6.07, 0.12, 1.396], [6.863, 6.682, 0.454], [6.045, 10.437, 7.571], [1.6, 0.649, 2.702], [2.139, 3.187, 8.952], [5.688, 2.098, 9.022], [5.189, 3.845, 4.783], [0.352, 3.797, 0.5], [8.79, 4.973, 1.856], [4.369, 4.879, 9.71], [10.763, 6.736, 0.422], [10.65, 10.786, 8.022], [5.888, 6.048, 3.103], [9.186, 6.599, 7.875], [5.593, 6.033, 6.041], [4.278, 1.183, 3.293], [0.541, 5.036, 4.255], [1.337, 8.748, 6.688], [8.857, 5.007, 10.153], [1.891, 5.326, 7.699], [2.259, 3.257, 3.535], [6.438, 3.817, 0.214], [3.879, 7.997, 7.604], [7.958, 9.708, 9.544], [9.076, 9.293, 6.982], [7.533, 3.779, 5.766], [6.672, 7.869, 7.887], [2.565, 10.281, 8.722], [4.978, 8.321, 1.826], [4.962, 9.304, 10.013], [2.306, 5.833, 1.848], [1.441, 8.498, 2.229]]}}, "run_times": ["melt and quench on the learned potential PET-MAD-S 1.6 (with VASP's single points, to correct its pressure), 6 runs (99 to 100 atoms): 2,953 to 6,864 s each on 4 vCPUs (AMD EPYC, Intel Xeon).", "r²SCAN+rVV10 relaxation in VASP, 6 runs (99 to 100 atoms): 349 to 703 s each on 16 vCPUs (AMD EPYC, Intel Xeon).", "r²SCAN response to a field in VASP, 4 runs (99 to 100 atoms): 494 to 1,934 s each on 16 vCPUs (AMD EPYC, Intel Xeon).", "r²SCAN+rVV10 force constants in VASP, 4 runs (99 to 100 atoms): 808 to 1,168 s each on 16 vCPUs (AMD EPYC, Intel Xeon).", "r²SCAN+rVV10 elastic constants in VASP, 6 runs (99 to 100 atoms): 1,316 to 2,178 s each on 16 vCPUs (AMD EPYC, Intel Xeon).", "HSE06 levels in VASP, 4 runs (99 to 100 atoms): 117 to 137 s each on 16 vCPUs (AMD EPYC, Intel Xeon).", "r²SCAN optical spectrum in VASP, 4 runs (99 to 100 atoms): 408 to 636 s each on 16 vCPUs (AMD EPYC, Intel Xeon)."]}